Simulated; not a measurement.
{"formula": "Na2LiAlF6", "space_group": "P2_1/c", "property": "surface energy and band edges", "of": {"face": "(1 0 -1)", "termination": "F, with F at 0.47 Å beneath it as cut"}, "method": {"name": "r²SCAN on a slab, with HSE06 for the band edges that are marked so", "program": "dft", "known_error": "In our tests on ten faces, ionisation energies were on average 0.4 eV off in HSE06 and 0.8 in r²SCAN, and up to 1.1 and 1.7 too low (MgO), and seven faces' affinities 0.3 and 0.4 eV off on average, and up to 0.9 and 1.2; the surface energy is untested."}, "notes": ["The band edges are the crystal's own, and leave out the face's states in the gap.", "The cut isn't flat, but goes round some atoms.", "The cut breaks 20.2 Na–F (2.28 to 2.58 Å) and 10.1 Li–F (2.02 to 2.03 Å) bonds per nm², for the two new faces together.", "The slab is bare and stoichiometric. A learned potential (PET-OMat) chose its cut and starting positions, from which r²SCAN relaxed it, with its middle held. A reconstruction may have been missed.", "The remaining notes are on the crystal's structure and ground state.", "The gap of a halide in r²SCAN is typically 25 to 35% too narrow, by our tests."], "caution": "Some of these results are doubtful; see the notes after them.", "structure": {"cell": {"a": 5.222, "b": 5.338, "c": 9.063, "beta": 125.05}, "sites": [["Na", "4e", 0.239, 0.0468, 0.7497], ["Li", "2a", 0, 0, 0], ["Al", "2d", 0.5, 0, 0.5], ["F", "4e", 0.1816, 0.1935, 0.4605], ["F", "4e", 0.2674, 0.7225, 0.457], ["F", "4e", 0.3432, 0.0217, 0.2636]], "relaxed_in": "r²SCAN", "starting_structure": "a measured one from the Crystallography Open Database", "slab": {"atoms": 60, "thickness_A": 15.7, "surface_cell": {"a": 5.34, "b": 7.42, "gamma": 90.0}}}, "values": {"surface_energy_J_per_m2": 0.62, "ionisation_energy_eV": 9.33, "electron_affinity_eV": 0.77, "ionisation_energy_hse06_eV": 10.46, "electron_affinity_hse06_eV": 0.52, "gap_at_face_eV": 7.06, "filled_surface_states_above_valence_top_eV": 0.72, "empty_surface_states_below_conduction_bottom_eV": 0.78, "tensile_surface_stress_averaged_over_directions_N_per_m": 0.3, "outer_atoms_move_out_from_slab_middle_A": {"F": -0.16}}, "ground_state": {"method": "r²SCAN", "program": "dft", "energy_above_hull_meV_per_atom": 0, "magnetic_order": "none"}, "notes_on_the_results": {"notes": ["The gap is wider than any in our tests, so the band edges may be off by more than in those.", "The remaining notes are on the crystal's structure and ground state.", "Learned potentials relaxed some other structures of this formula and put them higher, and DFT didn't calculate them, so one may still be lower."]}, "run_times": {"this_property": ["The learned potential PET-OMat, first guess at the structure, which DFT may not use (20 atoms): 8 s on 4 vCPUs (AMD EPYC).", "The learned potential PET-OMat, screening and relaxations of candidate slabs, 4 runs (at most 128 atoms): from 79 s (1 face) to 9.8 min (14 faces) on 16 vCPUs (AMD EPYC), summing to 14 min.", "r²SCAN relaxation in a fixed cell, 8 runs (cell with vacuum): from 18 s (40 atoms, 9 k-points, 6 steps) to 34 s (60 atoms, 12 k-points, 6 steps) on 16 vCPUs (AMD EPYC), summing to 3.2 min.", "r²SCAN single point, 10 runs (cell with vacuum): from 9 s (40 atoms, 16 k-points) to 27 s (60 atoms, 16 k-points) on 16 vCPUs (AMD EPYC), summing to 3.0 min.", "r²SCAN single point, 6 runs: from 10 s (20 atoms, 60 k-points) to 26 s (40 atoms, 6 k-points, cell with vacuum) on 4 vCPUs (AMD EPYC), summing to 1.7 min.", "r²SCAN single point with band energies, 4 runs (60 atoms, cell with vacuum): from 49 s (12 k-points, bands at 22 k-points) to 70 s (16 k-points, bands at 38 k-points) on 16 vCPUs (AMD EPYC), summing to 3.9 min.", "r²SCAN single point with band energies, 2 runs (20 atoms, bands at 1 k-point): 7 s (24 k-points) and 9 s (36 k-points) on 4 vCPUs (AMD EPYC).", "HSE06 single point with band energies (20 atoms, 24 k-points, bands at 2 k-points): 15 s on 16 vCPUs (AMD EPYC).", "HSE06 single point, 4 runs (40 atoms, cell with vacuum): from 29 s to 42 s (both of those: 9 k-points) on 16 vCPUs (AMD EPYC), summing to 2.4 min.", "Together these used 7.4 vCPU-hours.", "These runs were for 4 cuts of its faces together."]}}